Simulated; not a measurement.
{"formula": "Ti3O3N2", "space_group": "Cm", "property": "point defect", "of": {"defect": "Nb on Ti's site", "site": ["Ti", "2a", 0.73, 0, 0.8882]}, "method": {"name": "r²SCAN supercell at one k-point, searched from several starting structures in PBEsol, relaxed in VASP, given its energies by single points in our DFT code, corrected for its size, and set against HSE06's band edges", "program": "VASP 6.6.1 for the supercells' structures, with our DFT code for their energies, our DFT code for the band edges and the permittivity, and pydefect 0.10.1 for the correction", "known_error": "Twenty donors' levels were 0.15 eV from measured ones on average, but the seven deeper than 0.1 eV were 0.4 off and the worst 1.4; formation energies were 0.5 eV off for Schottky and Frenkel pairs, nearly all in halides, and a like calculation of neutral oxygen vacancies was 0.8 eV off. All those tests but the oxygen vacancies' had VASP's energies for the supercells, and not our DFT code's. The cells weren't relaxed again in our DFT code, which would usually change the energies only slightly."}, "notes": ["Only the nearest neighbours are listed, so longer bonds may be left out. In such a compound of Ti, HSE06's gap may be too wide as well as too narrow, and the levels' depths err with it. The edges' error also passes into the formation energies of charged states, and of those with a shallow or localised carrier.", "The remaining notes are on the crystal's structure and ground state.", "The gap in r²SCAN is typically 20 to 30% too narrow, by our tests."], "caution": "Some of these results are doubtful; see the notes after them.", "values": {"host_band_gap_eV": 2.98, "stable_charges": [1, 0], "further_charges_may_be_stable": true, "transition_levels": [{"charges": "+1/0", "above_valence_band_eV": null, "below_conduction_band_eV": null}], "formation_energy_with_fermi_level_at_valence_band_top_eV": {"+1": -2.12, "0": null}, "formation_energy_with_fermi_level_in_mid_gap_eV": -0.63, "growth_for_these_energies": {"chemical_potentials_from_elements_at_0_K_eV": {"Nb": -2.96, "Ti": -3.98}, "in_equilibrium_with": ["the phases into which the crystal would decompose, in its place", "solid Ti₈N₉ from our own calculations", "solid TiO₂ from the Materials Project", "solid NbON from the Materials Project"]}, "unpaired_electrons": {"+1": 0, "0": 1}}, "structure": {"cell": {"a": 9.812, "b": 3.777, "c": 9.899, "beta": 90.57}, "sites": [["Ti", "2a", 0, 0, 0], ["Ti", "2a", 0.0079, 0, 0.3932], ["Ti", "2a", 0.0652, 0, 0.6951], ["Ti", "2a", 0.675, 0, 0.1936], ["Ti", "2a", 0.7204, 0, 0.4966], ["Ti", "2a", 0.73, 0, 0.8882], ["O", "2a", 0.1121, 0, 0.1842], ["O", "2a", 0.5503, 0, 0.0184], ["O", "2a", 0.6155, 0, 0.6898], ["O", "2a", 0.8186, 0, 0.3256], ["O", "2a", 0.909, 0, 0.8215], ["O", "2a", 0.9099, 0, 0.559], ["N", "2a", 0.1694, 0, 0.8663], ["N", "2a", 0.1708, 0, 0.5209], ["N", "2a", 0.5591, 0, 0.3649], ["N", "2a", 0.8192, 0, 0.0599]], "relaxed_in": "r²SCAN", "starting_structure": "a calculated one from the Alexandria database"}, "ground_state": {"method": "r²SCAN", "program": "our DFT code", "energy_above_hull_meV_per_atom": 36, "magnetic_order": "none"}, "notes_on_the_results": {"notes": ["Charges from +1 to −1 were calculated, in a supercell of 80 atoms whose images lie 9.8 Å apart. There, at one mean-value k-point, away from Γ, VASP relaxed twelve defect structures with PBEsol, and then, with r²SCAN, the best at each charge that the defect held. A relaxation stops, often at its first step in the second functional, once it is predicted to gain under 4 meV more in the first or 8 meV in the second, and that gain is counted. One that runs out of steps may have up to 50 meV left. The size correction (after Kumagai and Oba) uses a static permittivity of 26 to 57 by axis. Of three sites it is on the one that is lowest at a charge of +1, by 0.26 and 0.33 eV in PBEsol. Its other charges were started only there, and on another site its levels may differ. Of the six sites that Ti has, only three were calculated.", "Aligned by the mean electrostatic potential, HSE06's valence-band top lies 0.41 eV below r²SCAN's, and its conduction-band bottom 0.51 eV above r²SCAN's, whose gap is 2.06 eV with the supercell's settings. Unless it is said below, a deep level stays put while those edges move, so its depth changes by that edge's shift.", "The formation energies and levels are from single points in our DFT code with r²SCAN, at the same k-point, on the structures that VASP relaxed: the perfect cell's and the defect's at a charge of +1, and also as the trapped electron distorts it. The elements' energies are our DFT code's too, as the chemical potentials are. The structures, the spins and the orbitals that decide which states count are VASP's. So are r²SCAN's own gap and band edges above.", "It isn't known whether the defect can turn negative.", "At a charge of +1, it has 3 O at 1.92 to 2.31 Å and 3 N at 1.93 to 2.01 Å, where Ti had 3 O at 1.88 to 2.25 Å and 3 N at 1.90 to 1.99 Å. At a charge of 0 the defect has the localised electron. 23% of its orbital is on one Ti, with 20% in all on two more Ti nearby. The first Ti's 2 bonds to N, of 1.92 to 2.08 Å, lengthen by 0.02 Å, and its 4 bonds to O, of 1.94 to 2.05 Å, lengthen by 0.01 Å.", "By these energies the crystal can't form from N₂ and O₂ at 1000 K and 1 bar (−1.03 eV for N and −1.10 eV for O), so, of the growths that its competing phases allow, the one that needs the least of those gases is taken, whether or not it is the best. These energies put the crystal 36 meV per atom above its competing phases of other formulas, so it is taken as level with them, which narrows the chemical potentials' range or fixes them.", "Where Nb has a partly filled d or f shell, its levels are less sure, since r²SCAN misplaces such a shell. At a charge of −1 the extra electrons spread widely from each of the search's usual starting structures that settled in PBEsol, whose conduction band lies too low. So four distorted starting structures were relaxed again at a k-point where that band lies 0.06 eV higher. None gave a settled structure with those electrons localised in the gap. A DX centre isn't ruled out.", "These further numbers aren't settled. The distortion that traps the electron costs 0.26 eV, so that its light would peak at 2.62 eV.", "At a charge of 0 the electron is loosely trapped. In our tests such ones came out up to 1.1 eV deeper than in HSE06, so that charge's energy and levels aren't settled.", "These numbers aren't settled, and are only for information. With the Fermi level at the valence-band top, the formation energy came out at 0.76 eV at a charge of 0. A localised carrier's energy is from an orbital of the distorted cell without it, and moves with its band edge from r²SCAN to HSE06. Counted from the valence-band top, the runs put the level (+1/0) at 2.88 eV.", "With the Fermi level less than 2.12 eV above the valence-band top its energy is below zero, so it would form until it had pushed the Fermi level back.", "The remaining notes are on the crystal's structure and ground state.", "Another structure of this formula, one from the Materials Project in space group Cm too but with its atoms arranged differently, lies 26 meV per atom below the crystal."]}, "run_times": {"this_property": ["Our DFT code, r²SCAN single point (16 atoms, 48 k-points): 12 s on 4 vCPUs (AMD EPYC).", "Our DFT code, HSE06 single point with band energies (16 atoms, 60 k-points, bands at 4 k-points): 2.1 min on 16 vCPUs (AMD EPYC).", "Our DFT code, r²SCAN single point with band energies (16 atoms, 108 k-points, bands at 4 k-points): 21 s on 4 vCPUs (AMD EPYC).", "Our DFT code, r²SCAN DFPT Γ-point phonons, permittivity and Born charges with their ground state (16 atoms, 80 k-points, further k-points of its own for the field's response): 61 s on 16 vCPUs (AMD EPYC).", "pydefect, finite-size charge corrections, 22 runs: 2 to 6 s each on 4 vCPUs, summing to 53 s.", "Our DFT code, r²SCAN single point, 3 runs (80 atoms, 1 k-point): from 21 s to 30 s (both of those: charged cell) on 4 vCPUs (Intel Xeon), summing to 79 s.", "Our DFT code, r²SCAN single point with band energies (16 atoms, 108 k-points, bands at 15 k-points): 35 s on 4 vCPUs (Intel Xeon).", "Its runs, timed or not, include those on the perfect crystal, and any on an element, but not those behind its hull of competing phases."]}}